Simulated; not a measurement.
{"formula": "La2Ni3ZnGe4", "space_group": "P-4m2", "property": "orbital make-up of the electronic states", "method": {"name": "r²SCAN, with Löwdin's projections of the states", "program": "our DFT code", "known_error": "In our tests on 61 crystals, our DFT code and VASP agreed within 0.05 eV on a centre and 1 point on a share nine times in ten, but another choice of orbitals often changes a share by 10 to 60% of itself, and typically moves a centre by 0.1 eV, or by 0.3 for an early metal's d and 0.7 for a metal's p."}, "notes": ["Our DFT code projects the states on free atoms' orbitals, made orthogonal by Löwdin's method, and our own script averages over energy, so counts and shares are approximate.", "A shell's centre is the mean energy of the middle 80% of its filled states, over all its element's atoms, and its marks are the means around their 10% and 90% points. Its count includes its share of the bonds, so a formally empty shell has one too.", "In our tests against measurement (in arXiv:1505.05245 and arXiv:2007.11150), r²SCAN put the d states of Zn and Cd 1.6 to 3.2 eV too high.", "Energies are from the Fermi level, and states are counted down to −12 eV, or −17 for La 5d, Zn 3d, Ge 4s and Ge 4p. A shell may have gaps between its marks, so its centre is a mean and needn't be a level. Weight in a distant band can pull a mark far out, and the centre too.", "Densities of states are of both spins, and are converged to about 5%, except beside narrow peaks and in dips. Those at the Fermi level are averaged over about 0.1 eV, so beside a steep edge they take in its tail.", "The rest of the states lies in shells that aren't named, such as most elements' outer s, or in no orbital, as between the atoms. Most metals' empty p shells aren't projected on, so their neighbours' counts and shares take in part of that weight.", "The d shell of La is wide enough to take in part of the neighbours' states, so its weight in the filled states and at the Fermi level can be too high.", "The f shell of La is empty in the free atom, so its count is mixed in from other states, and its weight in the filled states and at the Fermi level depends much on the projection."], "values": {"filled_shells": {"La 5d": {"electrons_per_atom": 2.3, "centre_eV": -2.81, "lower_mark_eV": -8.5, "upper_mark_eV": -0.4}, "La 4f": {"electrons_per_atom": 0.2, "centre_eV": -1.8, "lower_mark_eV": -5.4, "upper_mark_eV": -0.2}, "Ni 3d": {"electrons_per_atom": 8.9, "centre_eV": -1.93, "lower_mark_eV": -3.3, "upper_mark_eV": -0.8}, "Zn 3d": {"electrons_per_atom": 9.9, "centre_eV": -7.61, "lower_mark_eV": -8.0, "upper_mark_eV": -7.3}, "Ge 4s": {"electrons_per_atom": 1.4, "centre_eV": -8.82, "lower_mark_eV": -10.6, "upper_mark_eV": -4.3}, "Ge 4p": {"electrons_per_atom": 3.1, "centre_eV": -3.12, "lower_mark_eV": -6.8, "upper_mark_eV": -0.8}}, "states_at_the_fermi_level_per_eV_per_atom": 0.43, "mean_states_per_eV_per_atom_in_ranges_from_the_fermi_level": {"−1.5 to 0 eV": 0.85, "−0.3 to 0 eV": 0.46, "0 to 0.3 eV": 0.42, "0 to 1.5 eV": 0.33}, "shares_at_the_fermi_level_percent": {"Ni 3d": 36, "Ge 4p": 27, "La 5d": 22, "La 4f": 4, "Ge 4s": 4, "the rest": 6}, "states_at_the_fermi_level_per_eV_per_atom_of_its_element": {"La 5d": 0.48, "La 4f": 0.086, "Ni 3d": 0.52, "Zn 3d": 0.013, "Ge 4s": 0.042, "Ge 4p": 0.3}}, "structure": {"cell": {"a": 4.207, "c": 9.923}, "sites": [["La", "2g", 0, 0.5, 0.2547], ["Ni", "1a", 0, 0, 0], ["Ni", "2g", 0, 0.5, 0.6175], ["Zn", "1b", 0.5, 0.5, 0], ["Ge", "1c", 0.5, 0.5, 0.5], ["Ge", "1d", 0, 0, 0.5], ["Ge", "2g", 0, 0.5, 0.8615]], "relaxed_in": "r²SCAN", "starting_structure": "a calculated one from the Alexandria database"}, "ground_state": {"method": "r²SCAN", "program": "our DFT code", "energy_above_hull_meV_per_atom": 7, "magnetic_order": "none"}, "notes_on_the_results": {"notes": ["Within 1.5 eV of the Fermi level the density of states, per eV and atom and averaged over about 0.1 eV, is highest (1.32) at −1.30 eV. Within 1.5 eV of the Fermi level it is lowest (0.21) at +1.00 eV."]}, "run_times": {"this_property": ["Our DFT code, r²SCAN single point with density of states (10 atoms, 324 k-points, 1,792-point k-mesh for the density of states): 37 s on 16 vCPUs (AMD EPYC)."]}}